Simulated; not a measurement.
{"formula": "AcCoSbO6", "space_group": "C2", "property": "magnetic ground state among collinear orders", "method": {"name": "r²SCAN+U (U = 2.3 eV on Co)", "program": "dft", "known_error": "On oxides and halides with a U in our tests, it told rightly whether a magnet has a net moment or is an antiferromagnet in 158 of 184, missed measured ordered moments by 0.3 μB on average, and gave an order to 10 of 11 that really have none."}, "notes": ["The moments are spins alone, and a site's is that within a sphere whose radius is about 0.4 of its atom's shortest bond.", "A label such as O3 counts that element's sites, in the structure's order.", "The values with spin–orbit coupling rest on a further run, with no atom moved and the spins started along c. All the others leave it out.", "The crystal's structure is within 0.1 Å of space group P312.", "In our tests on oxides, the gap in r²SCAN with a U missed measured ones by 0.5 eV on average, and was about as often too wide as too narrow.", "With a U, an order of the d orbitals can distort a crystal far more than it really does."], "caution": "Some of these results are doubtful; see the notes after them.", "values": {"magnetic_order": "antiferromagnetic", "kind_of_order_is_decided_in_this_method": true, "net_moment_μB_per_formula_unit": 0.0, "site_moments_μB": {"Co": [0.97, -0.97], "O3": [0.04, -0.04]}, "with_spin_orbit": {"sizes_of_spin_moments_μB": {"Co": 0.97}}, "without_it_on_the_same_k_points": {"sizes_of_spin_moments_μB": {"Co": 0.97}}, "list_of_orders": [{"order": "the ground state's order (spins opposed in all of the Co–Co pairs at 5.10 Å, none at 5.12 Å and all at 5.41 Å)", "energy_meV_per_magnetic_atom": -0.8}, {"order": "spins opposed in half of the Co–Co pairs at 5.10 Å, all at 5.12 Å and none at 5.41 Å", "energy_meV_per_magnetic_atom": -0.5}, {"order": "spins opposed in all of the Co–Co pairs at 5.10 Å, none at 5.12 Å and none at 5.41 Å", "energy_meV_per_magnetic_atom": -0.4}, {"order": "spins opposed in none of the Co–Co pairs at 5.10 Å, none at 5.12 Å and all at 5.41 Å", "energy_meV_per_magnetic_atom": -0.4}, {"order": "parallel spins", "energy_meV_per_magnetic_atom": 0}]}, "structure": {"cell": {"a": 5.125, "b": 8.825, "c": 5.413, "beta": 90.52}, "sites": [["Co", "2a", 0, 0, 0], ["Ac", "2b", 0, 0.6685, 0.5], ["Sb", "2a", 0, 0.3368, 0], ["O", "4c", 0.118, 0.1628, 0.2017], ["O", "4c", 0.1792, 0.8652, 0.201], ["O", "4c", 0.1996, 0.4828, 0.2036]], "relaxed_in": "r²SCAN+U (U = 2.3 eV on Co)", "starting_structure": "a calculated one from the Alexandria database"}, "ground_state": {"method": "r²SCAN+U", "program": "dft", "energy_above_hull_meV_per_atom": 31}, "notes_on_the_results": {"notes": ["By their coarse meshes of k-points, the list's energies can be several meV off.", "The lowest orders that were compared lie within 1 meV per magnetic atom of each other, so in this method the crystal would order only below about 10 K, if at all, unless other pairs of spins couple more strongly.", "The crystal's relaxation began in space group P312 with 9 atoms in the primitive cell, and didn't keep that symmetry.", "Spins are opposed in all of the Co–Co pairs at 5.10 Å and in none at 5.12 Å.", "This is the lowest state found from 12 collinear starts. The list's distances and energies, per Co, are from rougher runs with fewer k-points, on the structure relaxed from parallel spins. With the full k-points, and relaxed only where that promised a gain, this state lies 0.6 meV per Co below parallel spins. Relaxing this order promised next to no gain, so its structure is the one to which the parallel start relaxed. The list leaves out further states, from −0.3 up.", "The electrons with a U may settle in several states, and this is the lowest that a search found in this cell. The orbitals with a U have less symmetry than the starting structure, and the atoms were free to follow. A run that starts from free atoms' orbitals, with high parallel spins, ends instead in a metal with moments of 2.5 μB. That lies 95 meV per atom above the lowest state that a search of the orbitals finds, with both on a starting guess that a learned potential had relaxed and DFT hadn't."]}}